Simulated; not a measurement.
{"fragment": "SiH3SiH2", "formula": "Si2H5", "covered_by": "Si*, 12 in the cell, or 8.8 a nm²", "face": "C54-TiSi₂(111)", "about": "Part of a network of reactions for the thermal atomic layer deposition of TiSi2 on itself. The slab was cut from the crystal at rev-vdW-DF2's lattice (a = 4.805, b = 8.267, c = 8.541 Å), and is 6.9 Å thick, with its lowest 42% of atoms held and Si outermost. In rev-vdW-DF2 it had the lowest surface energy of 26 endings of 9 low-index faces that aren't polar, each in its smallest cell, at chemical potentials midway between those of the film's equilibria with its two neighbouring solids. In rev-vdW-DF2's tests of this slab with Cl, CO and an adatom, a finer k-mesh than the energies' moved an energy of adsorption by up to 0.01 eV (1.1%), a wider cell (where the site was the same) by 0.006 eV (0.5%), and more held layers by 0.04 eV (3.5%), where the percentages are of those energies' mean size. The film is taken to be this form of the crystal, though it may grow in another, or be amorphous.", "method": "Plane-wave PAW DFT in our DFT code. rev-vdW-DF2 made the structures and vibrations, from starts that learned potentials proposed, and r²SCAN+rVV10, optB88-vdW and RPBE are single points on those structures. optB88-vdW is close kin to rev-vdW-DF2, so their agreement shows little. RPBE has no dispersion, so it binds large fragments too weakly, to the slab and to each other. A star marks what is adsorbed. Energies are electronic, with no zero-point energy unless they say so. PET-MAD ran with D3 dispersion. The slab is Ti24Si48, with its lowest 30 atoms held, in a cell of 1.36 nm² by 25 Å, with a dipole correction. Its k-mesh is 2×2 shifted for structures and 3×3 for energies, which are extrapolated from a Gaussian smearing of 0.2 eV. Each energy had a search for lower electronic states. rev-vdW-DF2's also tested for a magnet, and the other methods have spin only where it found one. In a bond or a structure the slab's atoms are marked (s) and the layer's (l), and z is from the slab's highest atom under the layer alone. Atoms count as bonded within 1.22 times the sum of their covalent radii plus 0.1 Å, and hollows of different stacking aren't told apart. Wavenumbers are with the slab held still, so by the reduced mass the stretch of a bond to one of its atoms is too low, by up to about half where that atom is much the lighter. The layer is held still too, so the stretch of a heavy atom's bond to one of its light atoms can be several times too low. The layer serves as the surface. Its atoms stay near their places in the lowest arrangement found in which all touch the slab, and none of the slab's moves by over about 1.8 Å. Each energy is taken against that layer alone. Whatever the equation names is added to the whole layer. Whether such a layer would form, or last at a process's temperature, isn't tested here.", "the_layer_alone_in_rev-vdW-DF2": {"copies_by_their_bonds": {"Si to 4 Si and 2 Ti": 6, "Si to 2 Si and 1 Ti": 6}, "contacts_of_bonding_length_between_copies": {"Si–Si": 12}, "it_rebuilds_the_face": "It moves atoms of the slab by up to about 1.2 Å."}, "known_errors": ["Against 9 binding energies of H, O and small molecules on Ru, Rh and Ir, derived from measurements, the mean absolute error was 0.33 eV (29% of the mean size) in rev-vdW-DF2, 0.49 (43%) in r²SCAN+rVV10, 0.33 (29%) in optB88-vdW and 0.29 (25%) in RPBE. In rev-vdW-DF2, all of them were too strong. RPBE's error is mostly that of NH₃ and two alkanes, which it binds too weakly or not at all. In rev-vdW-DF2, 7 differences between them of over 0.2 eV (0.61 on average) were 25% off, and 100% had the right sign. So rev-vdW-DF2 missed our pass mark (0.2 eV and 25%, with differences under 50% off and 85% right in sign). Trends between faces are barely tested. No measured case had a halogen, a precursor or a large ligand, or was on Mo or a compound.", "That check is of clean faces. Among spectators only two values were checked, water's binding among O on Ru and CO's barrier to burning among O on Rh (with 0.44 of a layer, against the measured 0.5), and the mean absolute error was 0.18 eV (20% of the mean size) in rev-vdW-DF2, 0.33 (37%) in r²SCAN+rVV10, 0.18 (21%) in optB88-vdW and 0.27 (30%) in RPBE. These are too few for a pass.", "A lower arrangement may exist. A fragment that is no step's reactant has seldom had such a start.", "Of 161 random states and tops on covered faces, a search twice as long from another seed found one lower by over 0.1 eV for 29 (18%), by 1.12 eV at most, and only a higher one for 25. It found one for 1 of the 2 that had none.", "In 14 random cases with no spin in the narrower cells, VASP's r²SCAN+rVV10 gave the saddles' heights over their two ends within 0.008 eV of this program's on average (1.0% of their mean size), and 0.04 eV at worst."], "search": "The learned potential PET-MAD relaxed 40 starts, and then 16 changes to the lowest. Another learned potential relaxed the lowest again, with more starts. DFT relaxed 4 of the proposed structures.", "reaction": "2 SiH4(g) → SiH3SiH2* + 1.5 H2(g)", "its_energy_eV": {"covered": {"rev-vdW-DF2": -0.67, "r²SCAN+rVV10": -0.71, "optB88-vdW": -0.67, "RPBE": -0.08, "range": "0.63 eV, 118% of their mean size (0.04 eV without RPBE)", "signs": "agree"}, "clean": {"rev-vdW-DF2": -0.53, "r²SCAN+rVV10": -0.53, "optB88-vdW": -0.48, "RPBE": 0.12}}, "rise_from_the_clean_face_eV": {"rev-vdW-DF2": -0.14, "r²SCAN+rVV10": -0.18, "optB88-vdW": -0.19, "RPBE": -0.21, "range": "0.07 eV, 39% of their mean size (0.05 eV without RPBE)", "signs": "agree"}, "in_rev-vdW-DF2": {"bonded": "Si to 1 Si", "bonded_on_the_clean_face": "Si to 1 Si and 1 Ti; H to 1 Ti", "bonds_to_the_slab_Å": {"Si1–Si(l)": [2.35]}, "own_bonds_Å": {"Si1–H2": 1.5, "Si1–H3": 1.5, "Si1–Si4": 2.35, "Si4–H5": 1.5, "Si4–H6": 1.49, "Si4–H7": 1.49}, "bader_charge_e": 0.2, "bader_charges_e": {"Si1": 1.38, "H2": -0.63, "H3": -0.63, "Si4": 2.01, "H5": -0.65, "H6": -0.64, "H7": -0.65}, "work_function_eV": {"the_layer_alone": 5.03, "with_it": 4.77}, "wavenumbers_cm-1": "45 46 59 92 145 270 336 418 484 490 641 654 831 883 904 909 2120 2131 2136 2149 2163", "structure_Å": "Si1 0.00 0.00 3.31; H2 0.95 0.98 3.92; H3 0.40 -1.38 3.73; Si4 -2.23 0.45 3.90; H5 -2.72 1.62 3.11; H6 -2.32 0.76 5.35; H7 -3.08 -0.75 3.60; Si(l) 0.23 0.11 0.98"}, "run_times": ["a search for a fragment's layers with the learned potential PET-MAD (102 atoms): 2,171 s on 16 vCPUs (AMD EPYC).", "anneals by molecular dynamics, and relaxations with a learned potential, and not DFT (84 atoms): 143 s on one shared H100.", "relaxations with a learned potential, and not DFT, 2 runs (84 to 91 atoms): 1 to 21 s each on one shared H100.", "rev-vdW-DF2 relaxation of a slab in our DFT code, 6 runs (84 to 91 atoms): 62 to 351 s each on 16 vCPUs (AMD EPYC, Intel Xeon).", "rev-vdW-DF2 single point on a slab in our DFT code, with a search for lower electronic states, 4 runs (84 to 91 atoms): 19 to 449 s each on 16 vCPUs (AMD EPYC).", "a search for a fragment's poses with the learned potential PET-MAD (91 atoms): 163 s on 16 vCPUs (Intel Xeon).", "r²SCAN+rVV10 single point on a slab in our DFT code, with a search for lower electronic states, 2 runs (84 to 91 atoms): 125 to 271 s each on 16 vCPUs (AMD EPYC, Intel Xeon).", "optB88-vdW single point on a slab in our DFT code, with a search for lower electronic states, 2 runs (84 to 91 atoms): 36 to 71 s each on 16 vCPUs (AMD EPYC, Intel Xeon).", "RPBE single point on a slab in our DFT code, with a search for lower electronic states, 2 runs (84 to 91 atoms): 61 to 77 s each on 16 vCPUs (Intel Xeon).", "rev-vdW-DF2 force constants of an adsorbate by finite differences in our DFT code, 2 runs (91 atoms): 285 to 317 s each on 16 vCPUs (AMD EPYC)."]}